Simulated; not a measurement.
{"layers_of": "SiH", "formula": "SiH", "series": "Only the coverage changes.", "face": "ScSi(010)", "about": "Part of a network of reactions for the thermal atomic layer deposition of ScSi on itself. The slab was cut from the crystal at rev-vdW-DF2's lattice (a = 3.975, b = 9.870, c = 3.658 Å), and is 7.6 Å thick, with its lowest 50% of atoms held and Sc and Si outermost. In rev-vdW-DF2 it had the lowest surface energy of 26 endings of 9 low-index faces that aren't polar, each in its smallest cell, at chemical potentials midway between those of the film's equilibria with its two neighbouring solids. In rev-vdW-DF2's tests of this slab with Cl, CO and an adatom, a finer k-mesh than the energies' moved an energy of adsorption by up to 0.01 eV (0.6%), a wider cell (where the site was the same) by 0.007 eV (0.3%), and more held layers by 0.02 eV (1.1%), where the percentages are of those energies' mean size. Its low work function can bring the program's warning of density in the vacuum, but 7.5 Å more vacuum moved the energies of HN(CH₃)₂, CH₃ and Br by at most 0.001 eV (0.1% of their binding).", "method": "Plane-wave PAW DFT in our DFT code. rev-vdW-DF2 made the structures and vibrations, from starts that learned potentials proposed, and r²SCAN+rVV10, optB88-vdW and RPBE are single points on those structures. optB88-vdW is close kin to rev-vdW-DF2, so their agreement shows little. RPBE has no dispersion, so it binds large fragments too weakly, to the slab and to each other. A star marks what is adsorbed. Energies are electronic, with no zero-point energy unless they say so. PET-MAD ran with D3 dispersion. The slab is Sc32Si32, with its lowest 32 atoms held, in a cell of 1.16 nm² by 25 Å, with a dipole correction. Its k-mesh is 2×2 shifted for structures and 3×3 for energies, which are extrapolated from a Gaussian smearing of 0.2 eV. Each energy had a search for lower electronic states. rev-vdW-DF2's also tested for a magnet, and the other methods have spin only where it found one. Each layer is the lowest that was found with every copy whole and touching the slab, and with no atom of the slab over about 1.8 Å from its site. It has to repeat with the cell, so an order that doesn't fit is missed. Copies may not come within bonding distance, of about 1.25 single bonds, except by metal, Si or B atoms, or as bare P. Nothing here tests a layer against breaking up, or against a compound of the film.", "known_errors": ["Against 9 binding energies of H, O and small molecules on Ru, Rh and Ir, derived from measurements, the mean absolute error was 0.33 eV (29% of the mean size) in rev-vdW-DF2, 0.49 (43%) in r²SCAN+rVV10, 0.33 (29%) in optB88-vdW and 0.29 (25%) in RPBE. In rev-vdW-DF2, all of them were too strong. RPBE's error is mostly that of NH₃ and two alkanes, which it binds too weakly or not at all. In rev-vdW-DF2, 7 differences between them of over 0.2 eV (0.61 on average) were 25% off, and 100% had the right sign. So rev-vdW-DF2 missed our pass mark (0.2 eV and 25%, with differences under 50% off and 85% right in sign). Trends between faces are barely tested. No measured case had a halogen, a precursor or a large ligand, or was on Mo or a compound.", "Against the 7 densest layers seen in vacuum on Ru and Rh, the mean absolute error was 0.10 of a layer (17% of the mean size) in rev-vdW-DF2, 0.14 (23%) in r²SCAN+rVV10, 0.10 (17%) in optB88-vdW and 0.08 (14%) in RPBE. Ours end where one more molecule binds by under 30 kT, partly at assumed temperatures, and Cl's and Br's were 56% and 31% too dense in rev-vdW-DF2, though slow sticking may limit the measured ones. Against 2 measured falls of binding with coverage on Ru, the mean absolute error was 0.18 eV (41% of the mean size) in rev-vdW-DF2, 0.15 (34%) in r²SCAN+rVV10, 0.18 (40%) in optB88-vdW and 0.07 (16%) in RPBE. So rev-vdW-DF2 met our pass mark (20% in the layers, and 0.2 eV and 50% in the falls). No measured case was of a large ligand, or on Mo or a compound.", "For 42 random fragments and faces, a search twice as long from another seed differed by 0.010 eV a copy on average over 216 counts (4% of their mean change with coverage), and 0.24 at worst, where no atom of the slab had moved by over 0.8 Å. Where one had, it was 0.037 eV a copy on average over 69 counts (11% of their mean change with coverage), and 0.23 at worst.", "In 54 random cases with no spin in the narrower cells, VASP's r²SCAN+rVV10 gave the changes in a copy's mean energy with coverage within 0.011 eV of this program's on average (2.4% of their mean size), and 0.05 eV at worst."], "search": "At each count the learned potential PET-MAD began 64 to 112 relaxations, of ordered and random arrangements and of changes to the lowest. Another learned potential also ranked the lowest, with short anneals. DFT relaxed up to 4 of each count, and a lower one may exist.", "reaction": "SiH4(g) → SiH* + 1.5 H2(g)", "how_to_read": "A further copy's energy is the mean for those added since the row before. Structures have z from the clean slab's highest atom. Distances between copies leave out H. Only the last listed copy vibrates, with everything else still, and it needn't be a typical one.", "clean_face_in_rev-vdW-DF2": {"sides_Å": [[10.8, 0.0], [-0.9, 10.77]], "repeats_of_its_smallest_cell": 8, "work_function_eV": 2.93, "highest_atoms_Å": "Si 6.81 7.40 -2.08; Si 1.41 7.40 -2.08; Si 4.34 4.71 -2.08; Si 7.26 2.02 -2.08; Si 9.74 4.71 -2.08; Si 1.86 2.02 -2.08; Si 3.89 10.10 -2.08; Si 9.29 10.10 -2.08; Si 5.58 6.06 -0.42; Si 0.17 6.06 -0.42; Si 3.10 3.37 -0.42; Si 6.02 0.67 -0.42; Si 8.50 3.37 -0.42; Si 0.62 0.67 -0.42; Si 2.65 8.75 -0.42; Si 8.05 8.75 -0.42; Sc 8.28 6.06 0.00; Sc 2.87 6.06 0.00; Sc 5.80 3.37 0.00; Sc 8.72 0.67 0.00; Sc 0.40 3.37 0.00; Sc 3.32 0.67 0.00; Sc 5.35 8.75 0.00; Sc -0.05 8.75 0.00"}, "layers": [{"copies": 1, "per_nm²": 0.9, "each_further_copy_eV": {"rev-vdW-DF2": -0.84, "r²SCAN+rVV10": -0.85, "optB88-vdW": -0.78, "RPBE": -0.56, "range": "0.29 eV, 38% of their mean size (0.07 eV without RPBE)", "signs": "agree"}, "in_rev-vdW-DF2": {"copies_by_their_bonds": {"Si to 4 Sc and 1 Si": 1}, "bonds_to_the_slab_Å": {"Si–Sc": "2.87 to 3.08", "Si–Si": "2.32"}, "mean_bader_charge_e": -0.91, "work_function_eV": 3.4, "largest_move_of_a_slab_atom_Å": 0.35, "the_last_copy's_wavenumbers_cm-1": "161 171 302 491 611 1449", "structure_Å": "Si 5.88 0.80 1.55; H 7.07 -0.31 1.57"}}, {"copies": 4, "per_nm²": 3.4, "each_further_copy_eV": {"rev-vdW-DF2": -0.58, "r²SCAN+rVV10": -0.55, "optB88-vdW": -0.54, "RPBE": -0.24, "range": "0.34 eV, 71% of their mean size (0.04 eV without RPBE)", "signs": "agree"}, "mean_of_all_copies_eV": {"rev-vdW-DF2": -0.64, "r²SCAN+rVV10": -0.62, "optB88-vdW": -0.6, "RPBE": -0.32}, "in_rev-vdW-DF2": {"copies_by_their_bonds": {"Si to 4 Sc and 1 Si": 4}, "bonds_to_the_slab_Å": {"Si–Sc": "2.93 to 3.16", "Si–Si": "2.31"}, "to_the_nearest_other_copy_Å": "5.40", "mean_bader_charge_e": -0.74, "work_function_eV": 4.45, "largest_move_of_a_slab_atom_Å": 0.27, "the_last_copy's_wavenumbers_cm-1": "136 150 306 410 583 1509", "structure_Å": "Si 5.87 0.81 1.62; H 7.05 -0.28 1.74; Si 0.02 6.20 1.62; H 1.20 5.11 1.74; Si 0.46 0.81 1.62; H 1.65 -0.28 1.74; Si 5.42 6.20 1.62; H 6.60 5.11 1.74"}}, {"copies": 5, "per_nm²": 4.3, "each_further_copy_eV": {"rev-vdW-DF2": 0.0, "r²SCAN+rVV10": 0.16, "optB88-vdW": 0.07, "RPBE": 0.48, "range": "0.48 eV, 270% of their mean size (0.16 eV without RPBE)", "signs": "too near zero to tell"}, "mean_of_all_copies_eV": {"rev-vdW-DF2": -0.51, "r²SCAN+rVV10": -0.47, "optB88-vdW": -0.46, "RPBE": -0.16}, "in_rev-vdW-DF2": {"copies_by_their_bonds": {"H to 1 Sc; Si to 2 Sc and 1 Si": 2, "Si to 4 Sc and 1 Si": 2, "H to 1 Sc; Si to 4 Sc and 1 Si": 1}, "bonds_to_the_slab_Å": {"H–Sc": "2.10 to 2.29", "Si–Sc": "2.67 to 3.16", "Si–Si": "2.31 to 2.55"}, "to_the_nearest_other_copy_Å": "2.37 to 5.39", "contacts_of_bonding_length_between_copies": {"Si–Si": 1}, "mean_bader_charge_e": -0.63, "work_function_eV": 4.48, "largest_move_of_a_slab_atom_Å": 0.3, "the_last_copy_is_bonded": "H to 1 Sc; Si to 2 Sc and 1 Si", "the_last_copy's_wavenumbers_cm-1": "197 229 290 563 883 1728", "structure_Å": "Si 4.92 5.07 1.91; H 3.50 5.71 2.14; Si 5.88 0.77 1.59; H 7.06 -0.32 1.67; Si 0.05 6.19 1.60; H 1.20 5.06 1.66; Si 10.37 11.58 1.61; H 11.56 10.49 1.72; Si 6.23 7.04 1.90; H 7.66 6.44 2.14"}}, {"copies": 6, "per_nm²": 5.2, "each_further_copy_eV": {"rev-vdW-DF2": -0.05, "r²SCAN+rVV10": 0.03, "optB88-vdW": 0.03, "RPBE": 0.23, "range": "0.28 eV, of values near zero (0.08 eV without RPBE)", "signs": "differ, but only by RPBE's"}, "mean_of_all_copies_eV": {"rev-vdW-DF2": -0.44, "r²SCAN+rVV10": -0.39, "optB88-vdW": -0.38, "RPBE": -0.1}, "in_rev-vdW-DF2": {"copies_by_their_bonds": {"Si to 4 Sc and 1 Si": 2, "Si to 2 Sc": 2, "H to 1 Sc; Si to 2 Sc and 1 Si": 1, "H to 1 Sc; Si to 3 Sc and 1 Si": 1}, "bonds_to_the_slab_Å": {"H–Sc": "2.07 to 2.11", "Si–Sc": "2.63 to 3.17", "Si–Si": "2.31 to 2.42"}, "to_the_nearest_other_copy_Å": "2.39 to 4.47", "contacts_of_bonding_length_between_copies": {"Si–Si": 3}, "mean_bader_charge_e": -0.52, "work_function_eV": 4.44, "largest_move_of_a_slab_atom_Å": 0.29, "the_last_copy_is_bonded": "Si to 2 Sc", "the_last_copy's_wavenumbers_cm-1": "188 205 251 443 555 2056", "structure_Å": "Si 5.26 5.64 1.81; H 3.81 6.25 2.02; Si 0.79 0.53 1.59; H -0.39 1.62 1.70; Si 5.75 0.74 1.72; H 4.24 0.31 1.96; Si 0.09 6.15 1.61; H 1.27 5.05 1.65; Si 6.67 7.57 1.97; H 8.05 7.02 2.33; Si 6.65 10.08 2.37; H 6.50 10.06 3.87"}}, {"copies": 8, "per_nm²": 6.9, "each_further_copy_eV": {"rev-vdW-DF2": -0.18, "r²SCAN+rVV10": -0.13, "optB88-vdW": -0.09, "RPBE": 0.11, "range": "0.29 eV, 227% of their mean size (0.09 eV without RPBE)", "signs": "differ, but only by RPBE's"}, "mean_of_all_copies_eV": {"rev-vdW-DF2": -0.37, "r²SCAN+rVV10": -0.32, "optB88-vdW": -0.31, "RPBE": -0.05}, "in_rev-vdW-DF2": {"copies_by_their_bonds": {"Si to 2 Sc": 3, "H to 1 Sc; Si to 4 Sc and 1 Si": 3, "Si to 1 Sc": 1, "H to 1 Sc; Si to 2 Sc and 1 Si": 1}, "bonds_to_the_slab_Å": {"H–Sc": "2.10 to 2.25", "Si–Sc": "2.67 to 3.28", "Si–Si": "2.32 to 2.39"}, "to_the_nearest_other_copy_Å": "2.34 to 3.84", "contacts_of_bonding_length_between_copies": {"Si–Si": 7}, "mean_bader_charge_e": -0.39, "work_function_eV": 4.59, "largest_move_of_a_slab_atom_Å": 0.28, "the_last_copy_is_bonded": "H to 1 Sc; Si to 4 Sc and 1 Si", "the_last_copy's_wavenumbers_cm-1": "92 147 300 394 722 1658", "structure_Å": "Si 9.27 10.54 2.38; H 8.99 10.31 3.85; Si 1.12 1.89 2.37; H 1.20 2.27 3.84; Si 8.08 8.48 1.66; H 6.68 9.17 1.92; Si 2.96 3.41 1.73; H 1.90 4.64 1.51; Si 0.86 10.37 2.33; H 1.32 9.94 3.70; Si 5.03 4.23 2.53; H 4.97 4.24 4.03; Si 5.85 6.26 1.71; H 4.89 7.53 1.84; Si 5.82 0.58 1.64; H 7.31 0.87 2.03"}}, {"copies": 10, "per_nm²": 8.6, "each_further_copy_eV": {"rev-vdW-DF2": -0.21, "r²SCAN+rVV10": -0.06, "optB88-vdW": -0.15, "RPBE": 0.17, "range": "0.38 eV, 258% of their mean size (0.15 eV without RPBE)", "signs": "differ, but only by RPBE's"}, "mean_of_all_copies_eV": {"rev-vdW-DF2": -0.34, "r²SCAN+rVV10": -0.27, "optB88-vdW": -0.28, "RPBE": 0.0}, "in_rev-vdW-DF2": {"copies_by_their_bonds": {"Si to 2 Sc": 6, "H to 1 Sc; Si to 4 Sc and 1 Si": 3, "H to 1 Sc; Si to 3 Sc and 1 Si": 1}, "bonds_to_the_slab_Å": {"H–Sc": "2.19 to 2.29", "Si–Sc": "2.71 to 3.23", "Si–Si": "2.31 to 2.39"}, "to_the_nearest_other_copy_Å": "2.44 to 2.58", "contacts_of_bonding_length_between_copies": {"Si–Si": 9}, "mean_bader_charge_e": -0.35, "work_function_eV": 4.68, "largest_move_of_a_slab_atom_Å": 0.32, "the_last_copy_is_bonded": "Si to 2 Sc", "the_last_copy's_wavenumbers_cm-1": "204 276 295 554 585 2050", "structure_Å": "Si 5.56 6.15 1.71; H 4.12 5.59 2.03; Si 8.19 8.88 1.65; H 6.72 8.67 2.15; Si 0.56 0.71 1.72; H 1.65 1.89 1.49; Si -1.30 4.68 2.34; H -1.16 4.66 3.85; Si 6.09 1.11 1.71; H 7.56 0.64 2.06; Si 1.34 7.44 2.37; H 1.44 7.38 3.89; Si 4.89 -0.93 2.39; H 5.04 -0.72 3.89; Si 2.45 -0.88 2.45; H 2.12 -0.48 3.86; Si 7.06 4.29 2.33; H 6.71 4.31 3.80; Si -1.09 7.13 2.50; H -1.50 7.50 3.90"}}, {"copies": 12, "per_nm²": 10.3, "each_further_copy_eV": {"rev-vdW-DF2": -0.04, "r²SCAN+rVV10": -0.05, "optB88-vdW": 0.06, "RPBE": 0.34, "range": "0.39 eV, 318% of their mean size (0.11 eV without RPBE)", "signs": "differ"}, "mean_of_all_copies_eV": {"rev-vdW-DF2": -0.29, "r²SCAN+rVV10": -0.23, "optB88-vdW": -0.22, "RPBE": 0.05}, "in_rev-vdW-DF2": {"copies_by_their_bonds": {"Si to 2 Sc": 8, "Si to 3 Sc and 1 Si": 2, "Si to 4 Sc and 1 Si": 2}, "bonds_to_the_slab_Å": {"Si–Sc": "2.70 to 3.31", "Si–Si": "2.28 to 2.37"}, "to_the_nearest_other_copy_Å": "2.39 to 2.57", "contacts_of_bonding_length_between_copies": {"Si–Si": 12}, "mean_bader_charge_e": -0.33, "work_function_eV": 4.75, "largest_move_of_a_slab_atom_Å": 0.31, "the_last_copy_is_bonded": "Si to 2 Sc", "the_last_copy's_wavenumbers_cm-1": "202 301 311 572 595 2037", "structure_Å": "Si 5.97 6.06 1.63; H 4.86 6.51 2.55; Si 2.95 3.22 1.69; H 4.09 4.38 1.61; Si 8.39 8.61 1.63; H 7.39 9.21 2.58; Si 0.90 0.47 1.61; H -0.06 1.15 2.55; Si -1.01 4.57 2.32; H -0.89 4.54 3.84; Si 7.26 1.92 2.31; H 7.34 1.90 3.83; Si 1.51 7.28 2.33; H 1.62 7.26 3.85; Si 4.89 -0.73 2.33; H 4.97 -0.78 3.85; Si 4.86 1.68 2.45; H 4.47 2.10 3.84; Si 2.51 -1.08 2.49; H 2.04 -0.66 3.86; Si 7.42 4.32 2.49; H 6.97 4.75 3.87; Si -0.86 6.98 2.50; H -1.33 7.40 3.87"}}, {"copies": 14, "per_nm²": 12.0, "each_further_copy_eV": {"rev-vdW-DF2": 0.34, "r²SCAN+rVV10": 0.41, "optB88-vdW": 0.48, "RPBE": 0.91, "range": "0.57 eV, 107% of their mean size (0.14 eV without RPBE)", "signs": "agree"}, "mean_of_all_copies_eV": {"rev-vdW-DF2": -0.2, "r²SCAN+rVV10": -0.14, "optB88-vdW": -0.12, "RPBE": 0.18}, "in_rev-vdW-DF2": {"copies_by_their_bonds": {"H to 1 Sc; Si to 3 Sc and 1 Si": 8, "Si to 1 Sc": 4, "Si to 2 Sc": 2}, "bonds_to_the_slab_Å": {"H–Sc": "2.08", "Si–Sc": "2.71 to 3.31", "Si–Si": "2.37"}, "to_the_nearest_other_copy_Å": "2.32 to 2.39", "contacts_of_bonding_length_between_copies": {"Si–Si": 14}, "mean_bader_charge_e": -0.26, "work_function_eV": 3.96, "largest_move_of_a_slab_atom_Å": 0.29, "the_last_copy_is_bonded": "H to 1 Sc; Si to 3 Sc and 1 Si", "the_last_copy's_wavenumbers_cm-1": "177 301 366 716 918 1548", "structure_Å": "Si -0.02 3.74 2.91; H -0.43 4.13 4.30; Si 6.64 2.59 2.57; H 6.57 2.66 4.08; Si 4.94 9.13 2.91; H 4.52 9.51 4.31; Si 0.79 7.97 2.57; H 0.72 8.04 4.08; Si 3.44 3.47 1.70; H 2.61 4.82 1.91; Si 0.55 0.33 1.70; H -0.87 1.04 1.91; Si 8.39 8.85 1.70; H 7.57 10.20 1.92; Si 5.50 5.71 1.70; H 4.09 6.42 1.91; Si 1.72 2.15 2.72; H 2.19 1.71 4.08; Si 6.67 7.53 2.72; H 7.15 7.10 4.08; Si 6.04 0.49 1.80; H 4.51 0.85 2.00; Si 2.84 8.74 1.80; H 2.35 10.24 2.01; Si 0.19 5.87 1.80; H -1.34 6.23 2.01; Si 8.69 3.36 1.80; H 8.20 4.86 2.00"}}, {"copies": 16, "per_nm²": 13.8, "each_further_copy_eV": {"rev-vdW-DF2": 0.71, "r²SCAN+rVV10": 0.79, "optB88-vdW": 0.78, "RPBE": 1.1, "range": "0.39 eV, 46% of their mean size (0.08 eV without RPBE)", "signs": "agree"}, "mean_of_all_copies_eV": {"rev-vdW-DF2": -0.09, "r²SCAN+rVV10": -0.02, "optB88-vdW": -0.01, "RPBE": 0.29}, "in_rev-vdW-DF2": {"copies_by_their_bonds": {"H to 1 Sc; Si to 3 Sc and 1 Si": 7, "Si to 1 Sc": 6, "no bond to the slab": 2, "H to 1 Sc; Si to 4 Sc and 1 Si": 1}, "bonds_to_the_slab_Å": {"H–Sc": "2.02 to 2.10", "Si–Sc": "2.79 to 3.32", "Si–Si": "2.33 to 2.44"}, "to_the_nearest_other_copy_Å": "2.27 to 2.39", "contacts_of_bonding_length_between_copies": {"Si–Si": 18}, "mean_bader_charge_e": -0.24, "work_function_eV": 4.05, "largest_move_of_a_slab_atom_Å": 0.33, "the_last_copy_is_bonded": "H to 1 Sc; Si to 3 Sc and 1 Si", "the_last_copy's_wavenumbers_cm-1": "214 309 366 556 904 1565", "structure_Å": "Si 10.16 4.32 2.56; H 10.39 4.11 4.04; Si 7.42 6.84 3.46; H 8.52 5.83 3.74; Si 9.13 10.24 2.85; H 9.55 9.85 4.24; Si 8.34 3.25 1.72; H 6.88 3.74 2.08; Si 8.00 8.44 1.83; H 6.55 9.10 1.92; Si 2.49 8.63 1.72; H 1.03 9.12 2.08; Si 3.05 3.05 1.83; H 1.60 3.72 1.92; Si 5.88 6.13 1.83; H 5.09 7.52 1.92; Si 0.92 0.75 1.83; H 0.14 2.14 1.92; Si 8.27 1.09 2.84; H 7.83 1.50 4.22; Si 4.17 4.86 2.85; H 4.59 4.47 4.24; Si 4.31 9.70 2.56; H 4.54 9.49 4.03; Si 2.47 1.45 3.45; H 3.57 0.44 3.73; Si 6.13 0.84 1.72; H 5.52 2.25 2.08; Si 2.42 6.48 2.84; H 1.98 6.88 4.22; Si 0.27 6.22 1.72; H -0.33 7.64 2.08"}}], "denser_layers": "With 17 copies PET-MAD's relaxations left no such layer: a copy broke up (27 starts); a copy rose out of contact with the slab (5 starts). DFT didn't try that count. So the last row is where the search ended, and a real layer may saturate before or after it.", "unevenness": "In rev-vdW-DF2 these counts lie above patches of a thinner and a denser layer: 6 (0.23 eV a cell). Either the copies gather into islands, or the cell or the search missed a lower arrangement.", "whether_the_methods_agree_on_further_copies": {"margin_eV": 0.05, "on_each_member's_sign": {"agree": 4, "disagree": 3, "too_close_to_tell": 2}, "on_each_pair's_order": {"agree": 31, "disagree": 2, "too_close_to_tell": 3}}, "run_times": ["a search for a fragment's layers with the learned potential PET-MAD (104 atoms): 5,443 s on 16 vCPUs (Intel Xeon).", "anneals by molecular dynamics, and relaxations with a learned potential, and not DFT, 9 runs (66 to 96 atoms): 88 to 130 s each on one shared H100.", "relaxations with a learned potential, and not DFT, 9 runs (66 to 96 atoms): 1 to 3 s each on one shared H100.", "rev-vdW-DF2 relaxation of a slab in our DFT code, 37 runs (64 to 96 atoms): 35 to 767 s each on 16 vCPUs (AMD EPYC, Intel Xeon).", "rev-vdW-DF2 single point on a slab in our DFT code, with a search for lower electronic states, 11 runs (64 to 96 atoms): 26 to 1,261 s each on 16 vCPUs (AMD EPYC, Intel Xeon).", "r²SCAN+rVV10 single point on a slab in our DFT code, with a search for lower electronic states, 10 runs (64 to 96 atoms): 99 to 302 s each on 16 vCPUs (AMD EPYC, Intel Xeon).", "optB88-vdW single point on a slab in our DFT code, with a search for lower electronic states, 10 runs (64 to 96 atoms): 33 to 181 s each on 16 vCPUs (AMD EPYC, Intel Xeon).", "RPBE single point on a slab in our DFT code, with a search for lower electronic states, 10 runs (64 to 96 atoms): 23 to 168 s each on 16 vCPUs (AMD EPYC, Intel Xeon).", "rev-vdW-DF2 force constants of an adsorbate by finite differences in our DFT code, 9 runs (66 to 96 atoms): 118 to 400 s each on 16 vCPUs (AMD EPYC, Intel Xeon)."]}